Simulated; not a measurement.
{"formula": "Fr5Br4Cl", "space_group": "Immm", "property": "electric field gradients and quadrupole couplings", "method": {"name": "r²SCAN+rVV10", "program": "dft", "known_error": "In our tests on 74 crystals, 83 quadrupole couplings of various elements lay typically 10% from the measured ones, and within 25% four times in five, though small ones can be far off."}, "notes": ["The gradients are for atoms at rest. Vzz is the tensor's principal value of largest size. A coupling is the size of eQVzz/h, for the isotope's tabulated quadrupole moment Q (Stone, IAEA, INDC(NDS)-0833, 2021). A site's number counts its element's sites in the structure's order.", "We haven't compared a gradient at Fr1, Fr2 and Fr3 with measurement, so the known error doesn't cover it.", "The values leave out spin–orbit coupling.", "The remaining notes are on the crystal's structure and ground state.", "Nearly all the compounds of Fr from which the hull is built are copies of like elements' compounds, so a missing competing phase is likelier than usual.", "The gap of a halide in r²SCAN+rVV10 is typically 25 to 35% too narrow, by our tests.", "With spin–orbit coupling a gap in r²SCAN+rVV10 is usually too narrow, so it needn't be nearer the real one than the gap without."], "structure": {"cell": {"a": 5.161, "b": 7.314, "c": 25.858}, "sites": [["Fr", "2a", 0, 0, 0], ["Fr", "4i", 0, 0, 0.2018], ["Fr", "4i", 0, 0, 0.4056], ["Br", "4j", 0.5, 0, 0.1004], ["Br", "4j", 0.5, 0, 0.3035], ["Cl", "2d", 0.5, 0, 0.5]], "relaxed_in": "r²SCAN+rVV10", "starting_structure": "a guess, made by putting other elements into another crystal's structure, with its cell estimated from like compounds, by learned potentials and a fit to DFT's volumes"}, "values": {"sites": {"Fr1": {"Vzz_1e21_V_per_m2": 3.71, "asymmetry": 0.55}, "Fr2": {"Vzz_1e21_V_per_m2": 1.6, "asymmetry": 0.43}, "Fr3": {"Vzz_1e21_V_per_m2": -1.57, "asymmetry": 0.8}, "Br1": {"Vzz_1e21_V_per_m2": 0.33, "asymmetry": 0.49, "isotope": "79Br", "quadrupole_coupling_size_MHz": 2.45, "highest_NQR_line_MHz": 1.27}, "Br2": {"Vzz_1e21_V_per_m2": -0.21, "asymmetry": 0.61, "isotope": "79Br", "quadrupole_coupling_size_MHz": 1.58, "highest_NQR_line_MHz": 0.836}, "Cl": {"Vzz_1e21_V_per_m2": 0.49, "asymmetry": 0.67, "Vzz_axis": "along b (towards a neighbouring Fr)", "isotope": "35Cl", "quadrupole_coupling_size_MHz": 0.976, "highest_NQR_line_MHz": 0.523}}}, "ground_state": {"method": "r²SCAN+rVV10", "program": "dft", "energy_above_hull_meV_per_atom": 56, "magnetic_order": "none"}, "notes_on_the_results": {"notes": ["By Löwdin's projections, Cl's p orbital along the axis of Vzz holds 1.94 electrons, and the two across it 1.94 each on average. These counts move charge from anions to cations, so they compare only between sites with like neighbours, and to about 0.03 electron. In our tests an imbalance of under 0.2 electron followed the gradient poorly."]}, "run_times": {"this_property": ["r²SCAN+rVV10 single point with electric field gradients (10 atoms, 80 k-points): 34 s on 4 vCPUs (Intel Xeon).", "r²SCAN+rVV10 single point (10 atoms, 80 k-points): 67 s on 4 vCPUs (Intel Xeon).", "Together these used 6.7 vCPU-minutes."]}}